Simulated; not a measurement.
{"formula": "Ti3Rh4Si", "space_group": "Pmma", "property": "magnetic ground state among collinear orders", "method": {"name": "r²SCAN", "program": "dft", "known_error": "On metals with no moment on V to Ni or in an f shell in our tests, it told rightly whether a magnet has a net moment or is an antiferromagnet in 4 of 7, gave moments to 7 of 18 that have no magnetic order, and made weak magnets' moments several times too large. Its competing phases and elements may have used any of our builds. Put on one zero, their energies agreed within 0.13 meV per atom in nine of ten, but about one magnetic run in fifty ended in another state."}, "notes": ["The moments are spins alone, and a site's is that within a sphere whose radius is about 0.4 of its atom's shortest bond.", "A label such as Ti1 counts that element's sites, in the structure's order."], "caution": "Some of these results are doubtful; see the notes after them.", "structure": {"cell": {"a": 8.799, "b": 5.702, "c": 4.527}, "sites": [["Ti", "2a", 0, 0, 0], ["Ti", "2e", 0.25, 0, 0.4445], ["Ti", "2f", 0.25, 0.5, 0.4155], ["Rh", "4h", 0, 0.2514, 0.5], ["Rh", "4k", 0.25, 0.2562, 0.9177], ["Si", "2b", 0, 0.5, 0]], "relaxed_in": "r²SCAN", "starting_structure": "a calculated one from the Alexandria database"}, "values": {"magnetic_order": "antiferromagnetic", "kind_of_order_is_decided_in_this_method": false, "net_moment_μB_per_formula_unit": 0.0, "site_moments_μB": {"Ti1": [0.05, -0.05], "Ti2": [0.18, -0.18], "Ti3": [0.14, -0.14]}, "list_of_orders": [{"order": "the ground state's order (spins opposed in all of the Ti2–Ti2 pairs at 4.42 Å)", "energy_meV_per_magnetic_atom": -1.9}, {"order": "no moments", "energy_meV_per_magnetic_atom": 0}]}, "ground_state": {"method": "r²SCAN", "program": "dft", "energy_above_hull_meV_per_atom": 90}, "notes_on_the_results": {"notes": ["By their coarse meshes of k-points, the list's energies can be several meV off.", "The magnetic order is undecided, since the lowest states are too close to rank with confidence. The values are for one of them. Spins are parallel out to 2.85 Å, and opposed in all of the Ti2–Ti2 pairs at 4.43 Å and in all of the Ti3–Ti3 pairs at 4.47 Å. Only some starts reach its moments, and DFT often gives such a metal moments that the real one lacks, so this one's may not be real.", "This is the lowest state found from ten collinear starts. The list's distances and energies, per magnetic atom, are from rougher runs with fewer k-points, on the structure relaxed from parallel spins. With the two compared states relaxed and with the full k-points, this state lies 2.0 meV per magnetic atom below the state without moments. The atoms that count as magnetic here are 2/3 of the Ti."]}}